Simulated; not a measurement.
{"formula": "C9H20Br5N", "space_group": "I-4", "property": "electric field gradients and quadrupole couplings", "method": {"name": "r²SCAN+rVV10", "program": "dft", "known_error": "In our tests on 74 crystals, 83 quadrupole couplings of various elements lay typically 10% from the measured ones, and within 25% four times in five, though small ones can be far off."}, "notes": ["The gradients are for atoms at rest. Vzz is the tensor's principal value of largest size. A coupling is the size of eQVzz/h, for the isotope's tabulated quadrupole moment Q (Stone, IAEA, INDC(NDS)-0833, 2021). A site's number counts its element's sites in the structure's order.", "Our tests had no ²H, and no ¹⁴N in a molecule. Where water or a CH₃, NH₃ or NH₄ group turns, a measured coupling is an average, and can be far smaller.", "The remaining notes are on the crystal's structure and ground state.", "In a crystal of molecules, the gap in r²SCAN+rVV10 was typically 35 to 45% narrower than by G₀W₀ in our tests."], "values": {"sites": {"C1": {"Vzz_1e21_V_per_m2": 0.04, "asymmetry": 0.0}, "C2": {"Vzz_1e21_V_per_m2": 0.98, "asymmetry": 0.08}, "C3": {"Vzz_1e21_V_per_m2": 4.03, "asymmetry": 0.21}, "H1": {"Vzz_1e21_V_per_m2": 2.62, "asymmetry": 0.08, "isotope": "2H", "quadrupole_coupling_size_MHz": 0.181, "highest_NQR_line_MHz": 0.139}, "H2": {"Vzz_1e21_V_per_m2": 2.76, "asymmetry": 0.04, "isotope": "2H", "quadrupole_coupling_size_MHz": 0.191, "highest_NQR_line_MHz": 0.145}, "H3": {"Vzz_1e21_V_per_m2": 2.79, "asymmetry": 0.04, "isotope": "2H", "quadrupole_coupling_size_MHz": 0.192, "highest_NQR_line_MHz": 0.146}, "H4": {"Vzz_1e21_V_per_m2": 2.8, "asymmetry": 0.03, "isotope": "2H", "quadrupole_coupling_size_MHz": 0.193, "highest_NQR_line_MHz": 0.147}, "H5": {"Vzz_1e21_V_per_m2": 2.69, "asymmetry": 0.08, "isotope": "2H", "quadrupole_coupling_size_MHz": 0.186, "highest_NQR_line_MHz": 0.143}, "N": {"Vzz_1e21_V_per_m2": -0.049, "asymmetry": 0.0, "isotope": "14N", "quadrupole_coupling_size_MHz": 0.024, "highest_NQR_line_MHz": 0.018}, "Br1": {"Vzz_1e21_V_per_m2": 2.69, "asymmetry": 0.0, "Vzz_axis": "along c", "isotope": "79Br", "quadrupole_coupling_size_MHz": 20.1, "highest_NQR_line_MHz": 10.1}, "Br2": {"Vzz_1e21_V_per_m2": 83.0, "asymmetry": 0.02, "Vzz_axis": "towards a neighbouring C", "isotope": "79Br", "quadrupole_coupling_size_MHz": 619, "highest_NQR_line_MHz": 310}}}, "structure": {"cell": {"a": 8.029, "c": 12.366}, "sites": [["C", "2a", 0, 0, 0], ["C", "8g", 0.0174, 0.2208, 0.649], ["C", "8g", 0.109, 0.1116, 0.5689], ["H", "8g", 0.0306, 0.8021, 0.39], ["H", "8g", 0.0566, 0.8503, 0.7068], ["H", "8g", 0.0619, 0.6868, 0.6097], ["H", "8g", 0.1124, 0.2878, 0.6949], ["H", "8g", 0.1782, 0.1886, 0.5122], ["N", "2b", 0, 0, 0.5], ["Br", "2c", 0, 0.5, 0.25], ["Br", "8g", 0.0116, 0.8015, 0.0928]], "relaxed_in": "r²SCAN+rVV10", "starting_structure": "a measured one from the Crystallography Open Database"}, "ground_state": {"method": "r²SCAN+rVV10", "program": "dft", "energy_above_hull_meV_per_atom": 114, "magnetic_order": "none"}, "notes_on_the_results": {"notes": ["By Löwdin's projections, Br1's p orbital along the axis of Vzz holds 1.84 electrons, and the two across it 1.87 each on average; Br2's p orbital along the axis of Vzz holds 1.14 electrons, and the two across it 1.94 each on average. These counts move charge from anions to cations, so they compare only between sites with like neighbours, and to about 0.03 electron. In our tests such counts followed large changes of a gradient, but not always those of about 10%."]}, "run_times": {"this_property": ["r²SCAN+rVV10 single point with electric field gradients (35 atoms, 5×5×5 k-mesh): 8 s on 16 vCPUs (AMD EPYC).", "r²SCAN+rVV10 single point (35 atoms, 5×5×5 k-mesh): 13 s on 16 vCPUs (AMD EPYC).", "Together these used 5.6 vCPU-minutes."]}}